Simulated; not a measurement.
{"property": "adsorption energy", "adsorbate": "Hacac", "adsorbate_name": "acetylacetone (enol)", "adsorbate_formula": "C5H8O2", "surface": "a free monolayer of h-BN", "series": ["Adsorption of Hacac on layered materials, changing the material"], "definition": "The energy of the slab with one adsorbate, less those of the relaxed clean slab and the free adsorbate, so that a negative one means binding. It has no zero-point, thermal or spin–orbit term.", "method": "Plane-wave PAW DFT, with a dipole correction and Gaussian smearing of 0.01 eV, extrapolated to none. r²SCAN+rVV10 relaxed the slabs at a cutoff of 570 eV with the Γ point. rev-vdW-DF2, RPBE-D3, HSE06-D3 and ωB97M-V are self-consistent single points on those structures, at 510 eV (570 for ωB97M-V). D3 is the dftd3 library's, with zero damping for RPBE and Becke–Johnson damping for HSE06. The free adsorbate is in a box, at Γ, relaxed from a conformer that the learned potential OrbMol chose. The DFT code's cutoffs are the middle of a smooth edge, and its single points have its search for lower electronic states. The slab's runs have no spin, and that with the adsorbate was tested for a magnetic state.", "slab": "The sheet has the bulk crystal's lattice, and one atom is held so that it can't drift. Its cell has 25 B and 25 N, and one adsorbate on one side, which is 0.74 per nm².", "search": "The learned potential PET-MAD with D3 and another learned potential proposed poses from 240 starts and 48 further moves. DFT took a few steps in 9 trials, and went on to relax 4. The search was for the whole molecule, and didn't look for its reactions, whose products may lie much lower. Starts were put in contact, so a barrier may lie between the gas and a structure here.", "known_errors": "Against 9 measured energies of hydrocarbons, N₂ and CO on graphite or graphene, r²SCAN+rVV10 passed our check. It missed them by 0.01 eV on average (3% of their mean), and changes between like cases by 0.02 eV (7%). The other methods' errors in the energies were 6% in rev-vdW-DF2 and 6% in RPBE-D3. No other layered crystal was checked, so this case counts as unchecked. In 76 adsorptions of molecules on silicon and, less often, its oxide and nitride, mostly weak ones, the mean differences from our values corrected to CCSD(T) were 8% (0.05 eV) for r²SCAN+rVV10, 10% for rev-vdW-DF2, 12% for ωB97M-V, 15% for RPBE-D3 and 17% for HSE06-D3. In 70 random cases, two searches that were at least as thorough as this one differed by over 0.05 eV in five (by up to 1.2 eV, or about 50%), and in a sixth only one of them found a minimum with the molecule whole. So a lower structure is missed in a few per cent or more. In 25 cases, 1.3 to 2 times the area moved the energy by 0.02 eV on average (1%), and 0.19 at most. In 27 cases on nine crystalline faces, a slab half as thick again moved it by 0.01 eV on average (1%) and 0.08 at most, but on rutile TiO₂(110) the thickness moved it by up to 0.3 eV (12%).", "adsorption_energy_eV": {"r²SCAN+rVV10": -0.54, "rev-vdW-DF2": -0.49, "RPBE-D3": -0.47, "HSE06-D3": -0.53, "ωB97M-V": -0.63}, "agreement": "The 5 functionals agree on the sign. They span 0.16 eV, or 30% of r²SCAN+rVV10's value.", "log10_of_the_desorption_rate_per_s": {"about": "Only an estimate, which takes the binding energy for the barrier. Its prefactor of 1e16 per second is assumed, and could be off by two or three powers of ten. Each 0.1 eV of error in the energy is about another, and r²SCAN+rVV10 mostly binds too strongly, so the true rate is probably higher, and may lie outside the range. A reaction may come first.", "150 °C": {"r²SCAN+rVV10": 10, "range_over_the_functionals": [8, 10]}, "300 °C": {"r²SCAN+rVV10": 11, "range_over_the_functionals": [10, 12]}}, "in_r²SCAN+rVV10": {"geometry": {"about": "A bond here is a distance within 0.4 Å of the sum of two covalent radii, or 0.3 Å with H.", "binding": "No atom of it is within bonding distance of the surface, and it has no ordinary hydrogen bond.", "pair_that_comes_nearest_to_a_bond_ang": {"adsorbate O to surface B": 3.04}, "height_of_its_lowest_O_over_the_outermost_B_and_N_ang": 3.02, "largest_move_in_the_slab_but_for_H_ang": {"N": 0.04}, "shortest_distance_to_its_periodic_images_ang": 5.98}, "parts_of_the_energy_eV": {"straining_the_slab": 0.01, "straining_the_adsorbate": 0.01, "between_its_periodic_images_without_the_slab": -0.01, "joining_the_two_in_those_shapes": -0.55}, "rVV10's_term_within_the_whole_eV": -0.33, "bader_charges_e": {"net_on_the_adsorbate's_atoms": 0.0}, "dipole_of_the_free_adsorbate_debye": 3.12, "shift_of_the_vacuum_level_on_adsorption_eV": -0.18, "structure": {"about": "In Å, from the slab's nearest atom, with z along the outward normal.", "cell_ang": [[12.503, 0.0, 0.0], [-6.251, 10.828, 0.0], [0.0, 0.0, 21.0]], "adsorbate": ["C 5.07 0.12 3.33", "C 3.77 0.86 3.21", "O 3.78 2.10 3.05", "C 2.54 0.14 3.31", "C 1.35 0.82 3.28", "C 0.01 0.18 3.43", "O 1.31 2.13 3.12", "H 5.86 0.68 2.83", "H 5.00 -0.89 2.92", "H 5.33 0.03 4.38", "H 2.54 -0.93 3.43", "H -0.67 0.55 2.66", "H 0.08 -0.91 3.36", "H -0.41 0.45 4.39", "H 2.31 2.40 3.05"], "nearest_atoms_of_the_slab": ["B 0.00 0.00 0.00", "N 0.00 1.44 0.00", "N -1.25 -0.72 0.02", "B 5.00 0.00 -0.01", "B 3.75 2.17 0.00", "N 5.00 1.44 -0.01", "B 1.25 2.17 0.01", "B -1.25 2.17 0.02", "N 6.25 -0.72 0.01", "N 3.75 -0.72 0.00", "B 6.25 2.17 0.02", "N 2.50 1.44 -0.01", "B -2.50 0.00 0.02", "B 2.50 0.00 0.00", "N -2.50 1.44 0.04", "B 7.50 0.00 0.02", "N 7.50 1.44 0.03", "N 3.75 3.61 0.00", "B 3.75 -2.17 0.03", "B 6.25 -2.17 0.03", "N 1.25 3.61 0.01", "N 5.00 -2.89 0.04", "N 1.25 -0.72 0.00", "B 2.50 4.33 0.02", "B 1.25 -2.17 0.03", "B -1.25 -2.17 0.03", "N 0.00 -2.89 0.04"]}}, "orbital_levels_from_the_vacuum_eV": {"about": "A thin slab's edges differ from a thick crystal's, and may be those of either face. An empty level within 1.2 eV of the vacuum is left out.", "r²SCAN+rVV10": {"clean_slab_over_the_whole_zone": {"highest_filled": -6.03}, "free_adsorbate": {"highest_filled": -6.14, "lowest_empty": -2.11}, "clean_slab_on_the_mesh": {"highest_filled": -6.44}, "with_the_adsorbate_on_the_mesh": {"highest_filled": -6.07, "lowest_empty": -2.13, "shares_of_those_on_the_adsorbate": [0.8, 0.98]}}, "HSE06": {"clean_slab_over_the_whole_zone": {"highest_filled": -6.57}, "free_adsorbate": {"highest_filled": -6.67, "lowest_empty": -1.78}, "clean_slab_on_the_mesh": {"highest_filled": -7.0}, "with_the_adsorbate_on_the_mesh": {"highest_filled": -6.57, "lowest_empty": -1.75, "shares_of_those_on_the_adsorbate": [0.86, 0.97]}}}, "runs_below": "They are those on the slab with its adsorbate, and any that ran out of memory. The references' had like inputs, and are left out with their warnings. The first steps were stopped after six on purpose, which the DFT code can call a failure.", "run_times": ["relaxations with a learned potential, and not DFT (65 atoms): 48 s on one shared H100.", "search for poses with the learned potential PET-MAD-S 1.6.0 and D3 (65 atoms): 1,304 s on 16 vCPUs (AMD EPYC).", "r²SCAN+rVV10 first steps from several poses in the DFT code, 3 runs (65 atoms): 59 to 169 s each on 8 vCPUs (AMD EPYC).", "r²SCAN+rVV10 relaxation, 4 runs (65 atoms): 131 to 180 s each on 8 vCPUs (AMD EPYC).", "r²SCAN+rVV10 single point, 2 runs (65 atoms): 56 to 242 s each on 8 vCPUs (AMD EPYC, Intel Xeon).", "rev-vdW-DF2 and RPBE single points (65 atoms): 32 s on 8 vCPUs (AMD EPYC).", "HSE06 single point (65 atoms): 10 s on one H200.", "ωB97M-V single point (65 atoms): 18 s on one H100."]}